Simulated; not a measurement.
{"material": "amorphous Ge₄₆Se₂₇Te₂₇", "family": "selector and phase-change alloys", "design": {"base": "Ge", "second": "Te", "second_percent": 27, "third": "Se", "third_percent": 27, "fourth": null, "fourth_percent": 0}, "nominal_atomic_percent": {"Ge": 46.0, "Se": 27.0, "Te": 27.0}, "method": "One cell of this glass, which learned potentials quenched from the melt and DFT then relaxed. One cell's values scatter about the glass's. The melts were cooled under a load, which was chosen to bring six trial glasses near their measured densities. So fast a quench leaves more disorder than a real glass has, and the composition may really crystallise or unmix. VASP then calculated the cells in r²SCAN+rVV10 at one k-point, without spin. A cell counts as relaxed if no force is over 0.15 eV/Å. A learned potential proposes how the ions follow a strain or a field, and directions in which it slides are pinned. That can leave one cell's modulus a fifth too high. The moduli are Voigt's averages, an upper bound. Neighbours are counted within 0.4 Å of the sum of their covalent radii but not across four-membered rings, and their means are over the atoms. The mean bond length averages each kind of bond's median. The formation energy is from the elements' crystals and molecules, whose runs had their own cutoff and k-meshes, with no correction. The electrons' responses are plain r²SCAN's. The spectrum is of independent electrons on a finer mesh, with the empty bands raised by HSE06's shift. Tauc's line is fitted where α is 100,000 to 400,000 per cm. The index is at 1550 nm, from that spectrum alone. The index leaves out the defects' absorption, below the Tauc gap or under 0.25 eV in r²SCAN. A nearly gapless cell's index can be a fifth from the others'.", "check_against_measurements": {"summary": "Against measurements on chalcogenide films and glasses, this method's mean error, and its root-mean-square error in a change, were: density 3% low and 4% (32 cases, and 1 with no value); Young's modulus 14% low and 20% (32 cases); index 7% high and 11% (18 cases); dielectric constant κ 4% high and 24% (8 cases, and 2 with no value); Tauc gap 22% low and 29% (27 cases). Over amorphous materials of all sorts, they were 1% high and 2% for 50 bond lengths, and 1% high and 13% for 53 coordination numbers. Between like materials the Tauc gap did no better than predicting no change. There were too few cases to judge dielectric constant κ. No formation energy or thermal conductivity was compared.", "properties": {"density": {"bar": "met", "least_change_taken_as_resolved": "10%"}, "Young's modulus": {"bar": "missed, with an error in a change of 20%, against a bar of 13% and 44% for predicting no change", "least_change_taken_as_resolved": "22%"}, "refractive index": {"bar": "missed, with an error in a change of 11%, against a bar of 3.5% and 22% for predicting no change", "least_change_taken_as_resolved": "13%"}, "mean bond length": {"bar": "missed, with an error in a change of 2.7% among films, against a bar of 2% and 22% for predicting no change", "least_change_taken_as_resolved": "4%"}, "mean coordination number": {"bar": "missed, with an error in a change of 13% (15% among films), against a bar of 10% and 69% for predicting no change", "least_change_taken_as_resolved": "17%"}}, "failed": {"Tauc gap, between like materials": "an error in a change of 29%, against a bar of 9% and 24% for predicting no change"}}, "atoms_in_the_cell": {"Ge": 46, "Se": 27, "Te": 27}, "density_g_per_cm3": 5.129, "youngs_modulus_gpa": 26.817, "mean_coordination": 2.9, "mean_bond_length_angstrom": 2.594, "formation_energy_ev_per_atom": -0.036, "static_dielectric_constant": 23.043, "refractive_index": 4.091, "tauc_gap_ev": 0.619, "bulk_modulus_gpa": 20.876, "shear_modulus_gpa": 10.427, "electronic_dielectric_constant": 13.762, "hse06_gap_between_levels_at_gamma_ev": 0.749, "failures": [], "structure_from_the_learned_potential": {"cubic_cell_side_angstrom": 14.211, "positions_angstrom": {"Ge": [[1.303, 10.348, 1.821], [3.266, 2.07, 6.075], [7.791, 14.172, 13.691], [5.678, 3.916, 0.264], [5.88, 4.726, 10.559], [0.259, 8.364, 13.328], [4.142, 0.313, 3.034], [5.568, 8.105, 10.44], [8.534, 14.116, 5.292], [13.38, 10.198, 0.5], [11.482, 1.31, 1.314], [13.72, 3.03, 6.368], [1.128, 1.313, 9.381], [8.883, 9.69, 6.352], [5.124, 8.265, 6.619], [7.956, 3.39, 1.251], [11.104, 5.074, 0.626], [13.197, 7.824, 4.529], [1.614, 11.564, 10.4], [4.996, 12.212, 11.816], [10.965, 6.11, 6.984], [8.376, 10.413, 12.637], [8.615, 7.533, 9.811], [2.433, 12.648, 8.263], [3.5, 3.457, 8.212], [1.195, 13.998, 13.838], [5.123, 11.925, 5.43], [9.368, 3.44, 9.341], [11.662, 12.119, 6.269], [3.386, 1.679, 12.548], [7.578, 11.096, 8.238], [11.319, 4.677, 3.199], [2.685, 4.909, 13.563], [7.067, 4.876, 6.925], [13.508, 9.518, 6.492], [2.553, 7.147, 2.321], [5.858, 11.461, 1.354], [1.619, 9.126, 9.958], [10.274, 7.5, 0.618], [7.769, 6.849, 3.518], [11.17, 0.799, 9.277], [5.293, 4.685, 5.208], [12.683, 13.812, 10.874], [14.054, 0.961, 3.352], [0.42, 6.007, 14.023], [13.155, 12.697, 0.1]], "Se": [[8.399, 5.23, 10.734], [0.266, 13.941, 7.909], [1.428, 8.989, 7.566], [6.138, 13.042, 3.417], [0.882, 3.517, 8.486], [7.34, 7.162, 7.493], [6.315, 3.268, 8.502], [7.994, 1.074, 1.708], [13.916, 8.145, 11.021], [2.664, 11.766, 12.517], [11.754, 2.251, 3.701], [8.74, 4.348, 3.3], [9.349, 3.951, 13.66], [5.342, 13.436, 14.017], [5.343, 2.323, 4.848], [3.577, 5.426, 6.635], [13.483, 11.583, 10.959], [3.216, 7.47, 10.632], [12.117, 13.254, 2.216], [4.859, 6.042, 13.634], [10.983, 7.022, 9.127], [9.416, 4.084, 6.9], [2.504, 3.774, 11.506], [14.173, 1.354, 11.454], [11.743, 3.133, 9.504], [13.776, 11.667, 5.332], [7.976, 7.664, 1.218]], "Te": [[2.704, 8.934, 0.056], [3.6, 0.552, 9.7], [8.7, 0.978, 10.041], [6.099, 2.489, 12.229], [5.114, 10.192, 8.718], [9.66, 11.676, 4.624], [3.341, 2.972, 1.073], [12.694, 4.863, 12.773], [2.031, 12.852, 1.985], [1.46, 3.172, 4.49], [5.875, 9.666, 12.735], [11.574, 9.295, 2.131], [0.092, 5.851, 2.339], [11.073, 0.434, 6.65], [14.21, 2.005, 0.874], [8.774, 11.945, 10.506], [10.449, 7.601, 4.916], [2.886, 13.805, 5.347], [11.514, 10.313, 8.1], [2.099, 9.204, 4.015], [11.103, 13.573, 12.906], [6.692, 13.407, 7.197], [6.632, 9.55, 4.742], [8.572, 11.703, 0.722], [5.198, 5.957, 3.008], [13.497, 5.777, 6.532], [10.271, 8.613, 12.424]]}}, "structure_relaxed_by_dft": {"cubic_cell_side_angstrom": 14.239, "positions_angstrom": {"Ge": [[1.36, 10.237, 1.755], [3.036, 2.069, 6.171], [7.808, 14.147, 13.883], [5.728, 3.974, 0.344], [5.849, 4.799, 10.645], [0.206, 8.378, 13.176], [4.363, 0.742, 3.136], [5.607, 8.111, 10.506], [8.573, 14.195, 5.401], [13.413, 10.116, 0.502], [11.499, 1.146, 1.435], [13.625, 3.148, 6.441], [1.105, 1.328, 9.378], [8.895, 9.647, 6.299], [5.146, 8.226, 6.642], [8.025, 3.359, 1.269], [11.209, 5.014, 0.604], [13.52, 7.62, 4.788], [1.692, 11.61, 10.29], [5.137, 12.405, 11.796], [10.691, 6.272, 6.898], [8.416, 10.513, 12.74], [8.68, 7.623, 9.976], [2.429, 12.715, 8.113], [3.432, 3.516, 8.286], [1.198, 14.053, 13.862], [4.956, 11.931, 5.446], [9.259, 3.357, 9.515], [11.73, 12.083, 6.238], [3.453, 1.737, 12.459], [7.65, 11.12, 8.173], [11.434, 4.629, 3.197], [2.726, 4.964, 13.471], [7.068, 4.838, 7.034], [13.675, 9.483, 6.499], [2.66, 7.151, 2.045], [5.07, 11.747, 1.416], [1.644, 9.157, 9.943], [10.24, 7.423, 0.577], [7.916, 6.784, 3.53], [11.104, 0.699, 9.431], [5.35, 4.6, 5.305], [12.725, 13.788, 10.964], [14.182, 1.156, 3.565], [0.426, 6.042, 13.877], [13.263, 12.651, 0.172]], "Se": [[8.392, 5.259, 10.85], [0.238, 14.006, 7.859], [1.593, 9.05, 7.537], [5.994, 13.066, 3.423], [0.796, 3.564, 8.55], [7.311, 7.131, 7.57], [6.24, 3.26, 8.615], [7.853, 1.068, 1.867], [13.892, 8.172, 10.851], [2.782, 11.982, 12.365], [11.773, 2.218, 3.774], [8.88, 4.294, 3.318], [9.549, 3.661, 13.736], [5.286, 13.666, 14.03], [5.322, 2.169, 5.157], [3.584, 5.436, 6.639], [13.611, 11.604, 10.992], [3.224, 7.474, 10.572], [12.284, 13.181, 2.323], [4.919, 6.078, 13.676], [10.94, 7.044, 9.146], [9.346, 3.999, 7.061], [2.621, 3.87, 11.384], [14.228, 1.317, 11.506], [11.644, 3.027, 9.674], [13.813, 11.571, 5.223], [7.937, 7.501, 1.158]], "Te": [[2.65, 8.984, 14.035], [3.616, 0.595, 9.575], [8.624, 0.824, 10.23], [6.132, 2.56, 12.282], [5.219, 10.147, 8.712], [9.609, 11.731, 4.672], [3.307, 3.037, 1.01], [12.678, 4.918, 12.68], [2.331, 12.666, 1.869], [1.338, 3.438, 4.558], [5.911, 9.801, 12.726], [11.343, 9.442, 2.01], [0.095, 6.125, 2.167], [11.065, 0.358, 6.781], [14.239, 1.973, 0.935], [9.032, 11.769, 10.424], [10.794, 7.838, 4.551], [2.657, 13.972, 5.016], [11.681, 10.291, 8.08], [2.379, 9.146, 3.87], [11.169, 13.455, 13.017], [6.633, 13.402, 7.192], [6.604, 9.632, 4.763], [8.47, 11.724, 0.803], [5.316, 5.871, 3.122], [13.318, 5.859, 6.881], [10.253, 8.642, 12.443]]}}, "run_times": ["melt and quench on a learned NEP in LAMMPS, and an anneal on PET-MAD-S 1.6, 6 runs (100 atoms): 879 to 1,180 s each on 4 vCPUs (AMD EPYC, Intel Xeon).", "r²SCAN+rVV10 relaxation in VASP, 6 runs (100 atoms): 542 to 2,140 s each on 16 vCPUs (AMD EPYC, Intel Xeon).", "r²SCAN response to a field in VASP, 3 runs (100 atoms): 2,929 to 3,742 s each on 16 vCPUs (AMD EPYC).", "r²SCAN+rVV10 force constants in VASP, 3 runs (100 atoms): 640 to 891 s each on 16 vCPUs (AMD EPYC).", "r²SCAN+rVV10 elastic constants in VASP, 6 runs (100 atoms): 926 to 1,493 s each on 16 vCPUs (AMD EPYC).", "HSE06 levels in VASP, 4 runs (100 atoms): 207 to 257 s each on 16 vCPUs (AMD EPYC).", "r²SCAN optical spectrum in VASP, 4 runs (100 atoms): 431 to 939 s each on 16 vCPUs (AMD EPYC, Intel Xeon).", "r²SCAN response to a field in VASP, with no result: 91 s on 16 vCPUs (AMD EPYC)."]}